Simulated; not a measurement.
{"formula": "C10H14F3NO3S", "space_group": "P2_1", "property": "effective masses", "method": {"name": "r²SCAN+rVV10 without spin–orbit coupling or phonons, as the bare bands' conductivity masses, averaged over each edge's carriers at 300 K", "program": "The DFT code and BoltzTraP2 26.3.1"}, "notes": ["A carrier's mass is the harmonic mean over directions.", "The distance to the next band is the least at one k-point, among the states within 0.1 eV of the edge.", "A density-of-states mass gives the effective density of states at 300 K, and can lie under the conductivity mass where a band isn't parabolic.", "Values are capped at 50 mₑ. A heavier mass is only rough, and the interpolation's noise can make it far too light.", "The remaining notes are on the crystal's structure and ground state.", "In a crystal of molecules, the gap in r²SCAN+rVV10 was typically 35 to 45% narrower than by G₀W₀ in our tests."], "values": {"electron_mass_mₑ": "over 50", "electron_masses_by_direction_mₑ": {"along b": 21, "at 12° from [101]": "over 50", "at 8° from [10−1]": "over 50"}, "electron_density_of_states_mass_mₑ": 19, "effective_density_of_conduction_states_at_300_K_per_cm3": 2.1e+21, "conduction_bottom_at": "Γ", "distance_to_the_next_conduction_band_eV": 0.0, "hole_mass_mₑ": 4.9, "hole_masses_by_direction_mₑ": {"along b": 1.8, "at 4° from the normal to the ab plane": 22, "at 4° from a": "over 50"}, "hole_density_of_states_mass_mₑ": 6.1, "effective_density_of_valence_states_at_300_K_per_cm3": 3.8e+20, "valence_top_at": "Γ", "distance_to_the_next_valence_band_eV": 0.19}, "structure": {"cell": {"a": 8.193, "b": 9.066, "c": 8.718, "beta": 110.07}, "sites": [["C", "2a", 0.0091, 0, 0.2695], ["C", "2a", 0.0951, 0.6334, 0.7236], ["C", "2a", 0.0995, 0.4765, 0.5232], ["C", "2a", 0.1576, 0.6186, 0.6021], ["C", "2a", 0.203, 0.0292, 0.3002], ["C", "2a", 0.2279, 0.0925, 0.1478], ["C", "2a", 0.3327, 0.5982, 0.1283], ["C", "2a", 0.3798, 0.231, 0.7876], ["C", "2a", 0.3911, 0.9521, 0.7736], ["C", "2a", 0.4778, 0.0974, 0.759], ["H", "2a", 0.0468, 0.4394, 0.8455], ["H", "2a", 0.1101, 0.7267, 0.8043], ["H", "2a", 0.2365, 0.6935, 0.5608], ["H", "2a", 0.2268, 0.2244, 0.4367], ["H", "2a", 0.2408, 0.2214, 0.7203], ["H", "2a", 0.2698, 0.9224, 0.3221], ["H", "2a", 0.255, 0.9507, 0.6945], ["H", "2a", 0.2575, 0.5121, 0.1615], ["H", "2a", 0.271, 0.7044, 0.131], ["H", "2a", 0.33, 0.5779, 0.0039], ["H", "2a", 0.3966, 0.938, 0.8997], ["H", "2a", 0.3983, 0.2391, 0.9176], ["H", "2a", 0.4288, 0.3326, 0.7513], ["H", "2a", 0.4572, 0.8592, 0.7408], ["O", "2a", -0.002, 0.9075, 0.3985], ["O", "2a", 0.1265, 0.4188, 0.4088], ["O", "2a", 0.4263, 0.7493, 0.4557], ["N", "2a", 0.2762, 0.1198, 0.4429], ["S", "2a", 0.4892, 0.1043, 0.5505], ["F", "2a", 0.1594, 0.2285, 0.1093], ["F", "2a", 0.154, 1.0059, 0.0163], ["F", "2a", 0.3981, 0.103, 0.1685]], "relaxed_in": "r²SCAN+rVV10", "starting_structure": "a measured one from the Crystallography Open Database"}, "ground_state": {"method": "r²SCAN+rVV10", "program": "dft", "energy_above_hull_meV_per_atom": 264, "magnetic_order": "none"}, "notes_on_the_results": {"notes": ["Electrons, whose edge lies at Γ: 21.4 mₑ along b, 160 at 12° from [101] and 380 at 8° from [10−1], with a harmonic mean of 54. Their density-of-states mass, with all bands and valleys, is 19.3 mₑ. At the edge's own wavevector, the next band lies 0.06 eV higher. Among the states within 0.1 eV of the edge, that vertical distance falls to zero.", "Holes, whose edge lies at Γ: 1.79 mₑ along b, 22.1 at 4° from the normal to the ab plane and 88 at 4° from a, with a harmonic mean of 4.88. Their density-of-states mass, with all bands and valleys, is 6.14 mₑ. At the edge's own wavevector, the next band lies 0.36 eV lower. Among the states within 0.1 eV of the edge, that vertical distance falls to about 0.19 eV.", "The remaining notes are on the crystal's structure and ground state.", "Its volume ends 8% smaller than in the measured structure from which it began. The calculation leaves out thermal and zero-point expansion."], "on_the_method": {"known_error": "We have no test on crystals of molecules or on bands as narrow as its electrons' and holes', whose masses depend strongly on the functional, and whose real carriers often hop as small polarons."}}, "run_times": {"this_property": ["r²SCAN+rVV10 single point with band energies, 5 runs (64 atoms, 16 k-points): from 29 s (bands at 32 k-points) to 2.0 min (bands at 320 k-points) on 16 vCPUs, summing to 6.8 min.", "BoltzTraP2, band interpolation and Boltzmann transport (64 atoms, 4 bands, 418 irreducible k-points): 3 s on 4 vCPUs (Intel Xeon).", "Together these used 1.8 vCPU-hours."]}}